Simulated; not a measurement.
{"formula": "Ti2VGa", "space_group": "P4/mmm", "property": "relaxed structure and formation energy", "method": {"name": "r²SCAN", "program": "dft", "known_error": "On magnetic metals in our tests, it missed measured formation enthalpies by 0.08 eV per atom and volumes by 2% on average. Its competing phases and elements may have used any of our builds. Put on one zero, their energies agreed within 0.13 meV per atom in nine of ten, but about one magnetic run in fifty ended in another state."}, "notes": ["A learned potential took the relaxation's first steps, and DFT finished it. No distortion of lower symmetry was looked for, except any that an order of spins or orbitals brings, so the crystal may be unstable against one.", "The hull is built from a list of measured and predicted phases of these elements, in the same method. Most of those were relaxed by a learned potential and then loosely by DFT, which in a few left the potential's cell as it was.", "In our tests the cohesive energies of 22 transition metals missed by 0.4 eV per atom on average, and a compound carries its elements' errors in proportion.", "The states at the Fermi level are averaged over about 0.1 eV.", "The formation energy is relative to ω-Ti (lower in r²SCAN than its usual form), bcc V and α-Ga.", "Our list of phases has no other structure of this formula, so none was compared.", "r²SCAN can give a metal moments that are too large, or that the real one lacks, and can choose the wrong order."], "structure": {"cell": {"a": 3.215, "c": 6.043}, "sites": [["Ti", "2g", 0, 0, 0.247], ["V", "1c", 0.5, 0.5, 0], ["Ga", "1d", 0.5, 0.5, 0.5]], "relaxed_in": "r²SCAN", "before_relaxation": {"source": "a calculated one from the Alexandria database", "space_group": "P4/mmm", "cell": {"a": 3.203, "c": 6.061}, "sites": [["Ti", "2g", 0, 0, 0.2366], ["V", "1c", 0.5, 0.5, 0], ["Ga", "1d", 0.5, 0.5, 0.5]]}}, "values": {"formation_energy_eV_per_atom": -0.32, "energy_above_hull_meV_per_atom": 25, "cohesive_energy_eV_per_atom": 4.54, "band_gap_eV": 0.0, "states_at_fermi_level_per_eV_per_atom": 1.08, "unenhanced_sommerfeld_coefficient_mJ_per_K2_per_mol_of_atoms": 2.53, "density_g_per_cm3": 5.75, "volume_Å3_per_atom": 15.62, "magnetic_order": "antiferromagnetic", "kind_of_order_is_decided_in_this_method": true, "net_moment_μB_per_formula_unit": 0.0, "dimensions_of_bonding": 3, "is_polar": false, "nearest_neighbours_Å": {"Ti–V": 2.72, "Ti–Ga": 2.74}, "neighbours": {"Ti": "4 V at 2.72 Å, 4 Ga at 2.74 Å and 6 Ti (1 at 2.99, 1 at 3.06 and 4 at 3.21 Å)", "V": "8 Ti at 2.72 Å, 2 Ga at 3.02 Å and 4 V at 3.21 Å", "Ga": "8 Ti at 2.74 Å, 2 V at 3.02 Å and 4 Ga at 3.21 Å"}, "lowest_mixture_of_other_formulas": [{"formula": "Ti2Ga", "space_group": "P6_3/mmc", "share_of_atoms": 0.75, "formation_energy_eV_per_atom": -0.46, "structure_is_from": "the Materials Project"}, {"formula": "V", "share_of_atoms": 0.25}], "energy_above_that_mixture_meV_per_atom": 25}, "run_times": {"relaxation_and_ground_state": ["The learned potential PET-OMat, first guess at the structure, which DFT may not use (4 atoms): 9 s on 4 vCPUs (AMD EPYC).", "r²SCAN single point, 10 runs: from 6 s (4 atoms, 720 k-points, light settings) to 24 s (8 atoms, 360 k-points, spin-polarised, light settings) on 4 vCPUs, summing to 2.1 min.", "r²SCAN single point (8 atoms, 1,728 k-points, spin-polarised): 19 s on 16 vCPUs (AMD EPYC).", "r²SCAN relaxation (4 atoms, 576 k-points, spin-polarised, 6 steps): 17 s on 4 vCPUs (Intel Xeon).", "r²SCAN relaxation, 3 runs (spin-polarised): from 10 s (8 atoms, 288 k-points, 5 steps) to 20 s (4 atoms, 3,388 k-points, 5 steps) on 16 vCPUs (AMD EPYC), summing to 47 s.", "r²SCAN single point with band energies (8 atoms, 1,728 k-points, bands at 153 k-points, spin-polarised): 23 s on 16 vCPUs (AMD EPYC).", "Together these used 34 vCPU-minutes."]}}